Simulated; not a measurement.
{"formula": "Fe2Ga2S5", "space_group": "P6_3/mmc", "property": "relaxed structure and formation energy", "method": {"name": "r²SCAN+rVV10", "program": "dft", "known_error": "On layered crystals in our tests, it missed measured formation enthalpies by 0.08 eV per atom and volumes by 1.9% on average. Its competing phases and elements may have used any of our builds. Put on one zero, their energies agreed within 0.13 meV per atom in nine of ten, but about one magnetic run in fifty ended in another state."}, "notes": ["The hull is built from a list of measured and predicted phases of these elements, in the same method. Most of those were relaxed by a learned potential and then loosely by DFT, which in a few left the potential's cell as it was.", "In our tests the cohesive energies of 22 transition metals missed by 0.4 eV per atom on average, and a compound carries its elements' errors in proportion.", "The states at the Fermi level are averaged over about 0.1 eV.", "A label such as S1 counts that element's sites, in the structure's order.", "Without a U, r²SCAN+rVV10 can turn an insulating sulfide or selenide with moments into a metal, as r²SCAN did GaV₄S₈ in our tests, though most such metals had no gap in HSE06 either.", "r²SCAN+rVV10 can give a metal moments that are too large, or that the real one lacks, and can choose the wrong order."], "caution": "Some of these results are doubtful; see the notes after them.", "structure": {"cell": {"a": 3.638, "c": 29.57}, "sites": [["Fe", "4e", 0, 0, 0.2063], ["Ga", "4f", "1/3", "2/3", 0.5881], ["S", "2c", "1/3", "2/3", 0.25], ["S", "4f", "1/3", "2/3", 0.0537], ["S", "4f", "1/3", "2/3", 0.6624]], "relaxed_in": "r²SCAN+rVV10", "before_relaxation": {"source": "a calculated one from the Materials Project", "space_group": "P6_3/mmc", "cell": {"a": 3.61, "c": 29.949}, "sites": [["Fe", "4e", 0, 0, 0.2026], ["Ga", "4f", "1/3", "2/3", 0.5865], ["S", "2c", "1/3", "2/3", 0.25], ["S", "4f", "1/3", "2/3", 0.0513], ["S", "4f", "1/3", "2/3", 0.6611]]}}, "values": {"formation_energy_eV_per_atom": -0.662, "energy_above_hull_meV_per_atom": 41, "cohesive_energy_eV_per_atom": 4.14, "band_gap_eV": 0.0, "states_at_fermi_level_per_eV_per_atom": 0.56, "unenhanced_sommerfeld_coefficient_mJ_per_K2_per_mol_of_atoms": 1.32, "density_g_per_cm3": 4.03, "volume_Å3_per_atom": 18.83, "magnetic_order": "antiferromagnetic", "kind_of_order_is_decided_in_this_method": false, "net_moment_μB_per_formula_unit": 0.0, "dimensions_of_bonding": 2, "is_polar": false, "nearest_neighbours_Å": {"Ga–S": 2.2, "Fe–S": 2.47}, "neighbours": {"Fe": "6 S at 2.47 Å and 1 Fe at 2.59 Å [FeS₆ octahedron, angles 85 to 95°]", "Ga": "4 S (1 at 2.20 and 3 at 2.33 Å) [GaS₄ tetrahedron, angles 102 to 116°]", "S1": "6 Fe at 2.47 Å", "S2": "3 Ga at 2.33 Å", "S3": "1 Ga at 2.20 Å and 3 Fe at 2.47 Å"}, "shortest_distances_of_other_pairs_Å": {"Ga–Ga": 3.64}, "lowest_mixture_of_other_formulas": [{"formula": "FeGa2S4", "space_group": "P-42m", "share_of_atoms": 0.778, "formation_energy_eV_per_atom": -0.751, "structure_is_from": "our own calculations"}, {"formula": "FeS", "space_group": "P4/nmm", "share_of_atoms": 0.222, "formation_energy_eV_per_atom": -0.532, "structure_is_from": "the Materials Project"}], "energy_above_that_mixture_meV_per_atom": 41}, "notes_on_the_results": {"notes": ["DFT reaches this structure both by itself and after a learned potential has taken the relaxation's first steps. No distortion of lower symmetry was looked for, except any that an order of spins or orbitals brings, so the crystal may be unstable against one.", "Through its 6 S, Fe shares a face with 1 Fe, edges with 6 Fe, and corners with 6 Fe (Fe–S–Fe 130°) and 3 Ga. Through its 4 S, Ga shares corners with 3 Fe and 6 Ga (Ga–S–Ga 102°).", "The strongest bonds, judged by their lengths, form layers, and the shortest contact between those is S–S at 3.81 Å.", "The formation energy is relative to ferromagnetic bcc Fe, α-Ga and orthorhombic S₈.", "The FeGa₂S₄ in the mixture lies 27 meV per atom below a measured form, which is in space group P-3m1 (COD 1524268).", "Another structure of this formula, one from the Materials Project in space group P-3m1, lies 10 meV per atom above the crystal.", "The relaxed crystal is itself among the listed phases, one from the Materials Project, and the Materials Project or the COD lists a sample in its space group.", "The magnetic order is undecided, since the states that were compared may fill their orbitals differently.", "In its magnetic order, a distortion strains the crystal by up to 0.9% and shifts atoms by up to 0.10 Å, which is averaged out in the structure that is given. Before that averaging, Fe has 6 S at 2.43 to 2.51 Å."]}, "run_times": {"relaxation_and_ground_state": ["r²SCAN+rVV10 single point, 2 runs (18 atoms, 49 k-points, spin-polarised): 34 to 38 s each on 4 vCPUs (AMD EPYC).", "r²SCAN+rVV10 single point, 9 runs (spin-polarised, light settings): from 17 s (18 atoms, 288 k-points) to 2.9 min (36 atoms, 144 k-points) on 16 vCPUs, summing to 11 min.", "r²SCAN+rVV10 relaxation, 3 runs (18 atoms, spin-polarised): from 61 s (64 k-points, 5 steps) to 4.7 min (200 k-points, 12 steps) on 16 vCPUs, summing to 7.0 min.", "r²SCAN+rVV10 single point, 3 runs (light settings): from 5 s (18 atoms, 242 k-points) to 41 s (36 atoms, 144 k-points, spin-polarised) on 16 vCPUs (AMD EPYC), summing to 82 s.", "r²SCAN+rVV10 relaxation, 3 runs: from 16 s (18 atoms, 242 k-points, 9 steps) to 75 s (36 atoms, 60 k-points, spin-polarised, 8 steps) on 16 vCPUs, summing to 2.3 min.", "r²SCAN+rVV10 single point with band energies (36 atoms, 132 k-points, bands at 90 k-points, spin-polarised): 98 s on 16 vCPUs (AMD EPYC).", "Together these used 6.3 vCPU-hours."]}}